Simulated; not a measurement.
{"formula": "InCr4Se8", "space_group": "F-43m", "property": "magnetocrystalline anisotropy and orbital moments", "method": {"name": "r²SCAN with spin–orbit coupling, by second variation with a local stand-in for r²SCAN's exchange–correlation kernel in the spins' response", "program": "dft", "known_error": "We haven't tested its orbital moments against measurements."}, "notes": ["Orbital moments are means over a site's atoms, within atomic spheres, in second variation, and positive where parallel to the atom's spin.", "The finest k-mesh has 125 points, with 165 empty bands and a smearing of 0.1 eV.", "An element's sites are numbered as they come in the structure.", "The remaining notes are on the crystal's structure and ground state.", "Without a U, r²SCAN can turn an insulating sulfide or selenide with moments into a metal, as r²SCAN did GaV₄S₈ in our tests, though most such metals had no gap in HSE06 either.", "r²SCAN can give a metal moments that are too large, or that the real one lacks, and can choose the wrong order."], "values": {"anisotropy_constant_MJ_per_m3": null, "spin_magnetisation_T": 0.43, "orbital_moments_μB": {"spins along a": {"Cr": -0.018, "Se1": 0.01, "Se2": 0.018}}}, "structure": {"cell": {"a": 10.605}, "sites": [["In", "4a", 0, 0, 0], ["Cr", "16e", 0.3828, 0.3828, 0.3828], ["Se", "16e", 0.1397, 0.1397, 0.1397], ["Se", "16e", 0.6176, 0.6176, 0.6176]], "relaxed_in": "r²SCAN", "starting_structure": "a calculated one from the Alexandria database"}, "ground_state": {"method": "r²SCAN", "program": "dft", "energy_above_hull_meV_per_atom": 0, "magnetic_order": "ferromagnetic"}, "notes_on_the_results": {"notes": ["Spin–orbit coupling is added to the collinear state by second variation. In r²SCAN the spin moments within atomic spheres are Cr 2.88, Se1 −0.13, Se2 −0.20 μB.", "The crystal and its order are cubic, so to second order in the coupling no direction is favoured. The fourth-order constant that is left isn't calculated. In a metal it is usually some hundredths of a MJ/m³, but can be much more where an atom has a large orbital moment.", "The remaining notes are on the crystal's structure and ground state.", "The ground state's Fermi level lies about 0.1 eV below a gap of about 0.4 eV, with 1 hole between them for every 13 atoms."]}, "run_times": {"this_property": ["r²SCAN single point with force-theorem magnetic anisotropy (13 atoms, 5×5×5 k-mesh, spin-polarised): 2.0 min on 4 vCPUs (AMD EPYC)."]}}